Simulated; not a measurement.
{"formula": "MgAg8In2", "space_group": "C2/m", "property": "electric field gradients and quadrupole couplings", "method": {"name": "r²SCAN", "program": "dft", "known_error": "In our tests on 74 crystals, 83 quadrupole couplings of various elements lay typically 10% from the measured ones, and within 25% four times in five, though small ones can be far off."}, "notes": ["The gradients are for atoms at rest. Vzz is the tensor's principal value of largest size. A coupling is the size of eQVzz/h, for the isotope's tabulated quadrupole moment Q (Stone, IAEA, INDC(NDS)-0833, 2021). A site's number counts its element's sites in the structure's order.", "Spin–orbit coupling is left out, which can move the gradients at and beside In. In our tests it moved some heavy elements' by next to nothing, and Bi's in Bi₂Se₃ by over half."], "caution": "Some of these results are doubtful; see the notes after them.", "structure": {"cell": {"a": 15.136, "b": 4.126, "c": 6.69, "beta": 106.38}, "sites": [["Mg", "2a", 0, 0, 0], ["Ag", "4i", 0.0884, 0, 0.4526], ["Ag", "4i", 0.178, 0, 0.9152], ["Ag", "4i", 0.3658, 0, 0.8163], ["Ag", "4i", 0.4566, 0, 0.2699], ["In", "4i", 0.2771, 0, 0.3499]], "relaxed_in": "r²SCAN", "starting_structure": "a calculated one from the Alexandria database"}, "values": {"sites": {"Mg": {"Vzz_1e21_V_per_m2": 0.15, "asymmetry": 0.96, "isotope": "25Mg", "quadrupole_coupling_size_MHz": 0.746, "highest_NQR_line_MHz": 0.199}, "Ag1": {"Vzz_1e21_V_per_m2": 1.31, "asymmetry": 0.04}, "Ag2": {"Vzz_1e21_V_per_m2": 1.67, "asymmetry": 0.01}, "Ag3": {"Vzz_1e21_V_per_m2": -3.01, "asymmetry": 0.39}, "Ag4": {"Vzz_1e21_V_per_m2": 1.21, "asymmetry": 0.87}, "In": {"Vzz_1e21_V_per_m2": -2.89, "asymmetry": 0.16, "Vzz_axis": "at 22° to its shortest bond (to Ag)", "isotope": "115In", "quadrupole_coupling_size_MHz": 54.0, "highest_NQR_line_MHz": 8.99}}}, "ground_state": {"method": "r²SCAN", "program": "dft", "energy_above_hull_meV_per_atom": 12, "magnetic_order": "none"}, "notes_on_the_results": {"notes": ["At In, a coarser mesh of k-points changes the gradient by 7%.", "By Löwdin's projections, In's p orbital along the axis of Vzz holds 0.98 electrons, and the two across it 0.84 each on average. These counts move charge from anions to cations, so they compare only between sites with like neighbours, and to about 0.03 electron. In our tests an imbalance of under 0.2 electron followed the gradient poorly.", "At Mg, Ag1, Ag2, Ag3 and Ag4, a coarser mesh of k-points may change the gradient by up to a quarter, or by 0.04 × 10²¹ V/m² where it is small.", "Where the asymmetry is near 1, Vzz's sign and axis say little."]}, "run_times": {"this_property": ["r²SCAN single point with electric field gradients, 2 runs (11 atoms): 11 s (450 k-points) and 24 s (1,024 k-points) on 16 vCPUs (AMD EPYC).", "r²SCAN single point (11 atoms, 450 k-points): 18 s on 16 vCPUs (AMD EPYC).", "Together these used 14 vCPU-minutes."]}}